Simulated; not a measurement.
{"formula": "Sc3NiAl3Sn2", "space_group": "P-62m", "property": "orbital make-up of the electronic states", "method": {"name": "r²SCAN, with Löwdin's projections of the states", "program": "our DFT code", "known_error": "In our tests on 61 crystals, our DFT code and VASP agreed within 0.05 eV on a centre and 1 point on a share nine times in ten, but another choice of orbitals often changes a share by 10 to 60% of itself, and typically moves a centre by 0.1 eV, or by 0.3 for an early metal's d and 0.7 for a metal's p."}, "notes": ["Our DFT code projects the states on free atoms' orbitals, made orthogonal by Löwdin's method, and our own script averages over energy, so counts and shares are approximate.", "A shell's centre is the mean energy of the middle 80% of its filled states, over all its element's atoms, and its marks are the means around their 10% and 90% points. Its count includes its share of the bonds, so a formally empty shell has one too.", "Energies are from the Fermi level, and states are counted down to −12 eV, or −17 for Sc 3d, Al 3p, Sn 5s and Sn 5p. A shell may have gaps between its marks, so its centre is a mean and needn't be a level. Weight in a distant band can pull a mark far out, and the centre too.", "Densities of states are of both spins, and are converged to about 5%, except beside narrow peaks and in dips. Those at the Fermi level are averaged over about 0.1 eV, so beside a steep edge they take in its tail.", "The rest of the states lies in shells that aren't named, such as most elements' outer s, or in no orbital, as between the atoms. Most metals' empty p shells aren't projected on, so their neighbours' counts and shares take in part of that weight.", "The d shell of Sc is wide enough to take in part of the neighbours' states, so its weight in the filled states and at the Fermi level can be too high.", "These states are calculated without spin–orbit coupling, which would split Sn 5p."], "values": {"filled_shells": {"Sc 3d": {"electrons_per_atom": 1.9, "centre_eV": -2.06, "lower_mark_eV": -5.6, "upper_mark_eV": -0.3}, "Ni 3d": {"electrons_per_atom": 8.9, "centre_eV": -2.49, "lower_mark_eV": -3.4, "upper_mark_eV": -1.6}, "Al 3p": {"electrons_per_atom": 2.4, "centre_eV": -3.72, "lower_mark_eV": -8.2, "upper_mark_eV": -1.1}, "Sn 5s": {"electrons_per_atom": 1.3, "centre_eV": -8.28, "lower_mark_eV": -9.9, "upper_mark_eV": -4.1}, "Sn 5p": {"electrons_per_atom": 3.2, "centre_eV": -3.14, "lower_mark_eV": -6.1, "upper_mark_eV": -1.2}}, "states_at_the_fermi_level_per_eV_per_atom": 0.59, "mean_states_per_eV_per_atom_in_ranges_from_the_fermi_level": {"−1.5 to 0 eV": 0.43, "−0.3 to 0 eV": 0.51, "0 to 0.3 eV": 0.65, "0 to 1.5 eV": 0.6}, "shares_at_the_fermi_level_percent": {"Sc 3d": 50, "Ni 3d": 16, "Al 3p": 14, "Sn 5p": 9, "Sn 5s": 1, "the rest": 9}, "states_at_the_fermi_level_per_eV_per_atom_of_its_element": {"Sc 3d": 0.89, "Ni 3d": 0.86, "Al 3p": 0.25, "Sn 5s": 0.032, "Sn 5p": 0.23}}, "structure": {"cell": {"a": 6.991, "c": 4.047}, "sites": [["Sc", "3f", 0.3825, 0, 0], ["Ni", "1a", 0, 0, 0], ["Al", "3g", 0.7783, 0, 0.5], ["Sn", "2d", "1/3", "2/3", 0.5]], "relaxed_in": "r²SCAN", "starting_structure": "a calculated one from the Alexandria database"}, "ground_state": {"method": "r²SCAN", "program": "our DFT code", "energy_above_hull_meV_per_atom": 35, "magnetic_order": "none"}, "notes_on_the_results": {"notes": ["Within 1.5 eV of the Fermi level the density of states, per eV and atom and averaged over about 0.1 eV, is highest (1.07) at the upper end of that range. Within 1.5 eV of the Fermi level it is lowest (0.19) at +0.85 eV."]}, "run_times": {"this_property": ["Our DFT code, r²SCAN single point with density of states (9 atoms, 324 k-points, 1,936-point k-mesh for the density of states): 19 s on 16 vCPUs (AMD EPYC)."]}}